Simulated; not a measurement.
{"formula": "Bi12TiO20", "space_group": "I23", "property": "cell", "units": {"volume": "Å³ per atom", "a": "Å"}, "notes": ["A calculated cell leaves out zero-point and thermal expansion, unless its method names them.", "The starting structure is a calculated one from the Materials Project, with 33 atoms in the primitive cell.", "A method without structure_from relaxed the crystal itself. Its time sums all of its runs on this crystal, with any search of magnetic orders. A method with structure_from starts from that ground state, whose runs its time leaves out, and so does one with relaxed_again_from, which then relaxes the crystal by its own method. Runs on elements and free atoms, which many crystals share, are mostly left out too. Machines differ, so like runs' times can differ severalfold. K-points are counted before symmetry."], "calculated": {"the local density approximation": [{"method": "LDA", "program": "our DFT code", "values": {"volume": 15.21, "a": 10.013}, "vCPU_hours": 0.52, "longest_run": "Our DFT code, LDA single point with band energies (33 atoms, 3×3×3 k-mesh, bands at 19 k-points): 68 s on 4 vCPUs (AMD EPYC)"}], "GGAs": [{"method": "AM05", "program": "VASP 6.6.1", "values": {"volume": 16.09, "a": 10.203}}, {"method": "BLYP", "program": "our DFT code", "values": {"volume": 17.89, "a": 10.569}, "vCPU_hours": 0.55, "longest_run": "Our DFT code, BLYP relaxation (33 atoms, 3×3×3 k-mesh, 15 steps): 2.9 min on 4 vCPUs (AMD EPYC)"}, {"method": "PBE", "program": "VASP 6.6.1", "values": {"volume": 16.83, "a": 10.356}}, {"method": "PBE", "program": "our DFT code", "values": {"volume": 16.82, "a": 10.354}, "vCPU_hours": 0.49, "longest_run": "Our DFT code, PBE relaxation (33 atoms, 3×3×3 k-mesh, 11 steps): 2.8 min on 4 vCPUs (AMD EPYC)"}, {"method": "PBEsol", "program": "our DFT code", "values": {"volume": 15.8, "a": 10.141}, "vCPU_hours": 0.68, "longest_run": "Our DFT code, PBEsol relaxation (33 atoms, 3×3×3 k-mesh, 10 steps): 2.8 min on 4 vCPUs (AMD EPYC)"}, {"method": "PBEsol", "program": "VASP 6.6.1", "values": {"volume": 15.81, "a": 10.144}}, {"method": "revPBE", "program": "our DFT code", "values": {"volume": 17.45, "a": 10.482}, "vCPU_hours": 0.65, "longest_run": "Our DFT code, revPBE relaxation (33 atoms, 3×3×3 k-mesh, 13 steps): 2.5 min on 4 vCPUs (AMD EPYC)"}, {"method": "RPBE", "program": "our DFT code", "values": {"volume": 17.69, "a": 10.53}, "vCPU_hours": 0.59, "longest_run": "Our DFT code, RPBE relaxation (33 atoms, 3×3×3 k-mesh, 12 steps): 4.0 min on 4 vCPUs (Intel Xeon)"}], "GGAs with dispersion forces": [{"method": "BEEF-vdW", "program": "VASP 6.6.1", "values": {"volume": 17.1, "a": 10.413}}, {"method": "optB86b-vdW", "program": "VASP 6.6.1", "values": {"volume": 16.03, "a": 10.189}}, {"method": "optB88-vdW", "program": "VASP 6.6.1", "values": {"volume": 16.3, "a": 10.247}}, {"method": "PBE+D3", "program": "our DFT code", "values": {"volume": 16.06, "a": 10.196}, "vCPU_hours": 0.61, "longest_run": "Our DFT code, PBE+D3 relaxation (33 atoms, 3×3×3 k-mesh, 7 steps): 2.3 min on 4 vCPUs (Intel Xeon)"}, {"method": "rev-vdW-DF2", "program": "VASP 6.6.1", "values": {"volume": 16.16, "a": 10.216}}, {"method": "revPBE+D3", "program": "our DFT code", "values": {"volume": 15.94, "a": 10.171}, "vCPU_hours": 0.59, "longest_run": "Our DFT code, revPBE+D3 relaxation (33 atoms, 3×3×3 k-mesh, 9 steps): 2.3 min on 4 vCPUs (AMD EPYC)"}, {"method": "rVV10", "program": "VASP 6.6.1", "values": {"volume": 16.62, "a": 10.313}}, {"method": "vdW-DF-cx", "program": "VASP 6.6.1", "values": {"volume": 15.77, "a": 10.134}}, {"method": "vdW-DF2", "program": "VASP 6.6.1", "values": {"volume": 17.86, "a": 10.564}}, {"method": "vdW-DF3-opt2", "program": "VASP 6.6.1", "values": {"volume": 16.05, "a": 10.194}}], "meta-GGAs": [{"method": "LAK", "program": "VASP 6.6.1", "values": {"volume": 16.99, "a": 10.39}}, {"method": "MS2", "program": "VASP 6.6.1", "values": {"volume": 15.87, "a": 10.155}}, {"method": "revTPSS", "program": "VASP 6.6.1", "values": {"volume": 15.93, "a": 10.168}}, {"method": "r²SCAN", "program": "our DFT code", "values": {"volume": 16.16, "a": 10.217}, "vCPU_hours": 0.48, "H100_GPU_hours": 0.0011, "longest_run": "Our DFT code, r²SCAN relaxation (33 atoms, 3×3×3 k-mesh, 8 steps): 65 s on 4 vCPUs (AMD EPYC 9R45)"}, {"method": "r²SCAN", "program": "VASP 6.6.1", "values": {"volume": 16.18, "a": 10.221}}, {"method": "r²SCAN", "program": "ABINIT 10.8.3", "values": {"volume": 16.18, "a": 10.221}}, {"method": "r²SCAN+D3", "program": "our DFT code", "values": {"volume": 15.84, "a": 10.15}, "vCPU_hours": 0.86, "longest_run": "Our DFT code, r²SCAN+D3 single point (33 atoms, 3×3×3 k-mesh, spin-polarised): 55 s on 4 vCPUs (AMD EPYC)"}, {"method": "r²SCAN+D4", "program": "our DFT code", "values": {"volume": 15.91, "a": 10.164}, "vCPU_hours": 0.82, "longest_run": "Our DFT code, r²SCAN+D4 relaxation (33 atoms, 3×3×3 k-mesh, 9 steps): 75 s on 16 vCPUs (AMD EPYC)"}, {"method": "r²SCAN+rVV10", "program": "our DFT code", "values": {"volume": 15.79, "a": 10.138}, "vCPU_hours": 1.9, "longest_run": "Our DFT code, r²SCAN+rVV10 relaxation (33 atoms, 3×3×3 k-mesh, 9 steps): 4.1 min on 16 vCPUs (Intel Xeon)"}, {"method": "SCAN", "program": "VASP 6.6.1", "values": {"volume": 15.97, "a": 10.177}}], "hybrid functionals": [{"method": "B3LYP", "program": "our DFT code", "values": {"volume": 17.16, "a": 10.423}, "vCPU_hours": 2.9, "longest_run": "Our DFT code, B3LYP relaxation (33 atoms, 3×3×3 k-mesh, 7 steps): 5.8 min on 16 vCPUs (Intel Xeon)"}, {"method": "HSE06", "program": "our DFT code", "values": {"volume": 16.27, "a": 10.24}, "vCPU_hours": 4.7, "longest_run": "Our DFT code, HSE06 relaxation (33 atoms, 3×3×3 k-mesh, 8 steps): 12 min on 16 vCPUs (AMD EPYC)"}, {"method": "HSE06", "program": "VASP 6.6.1", "values": {"volume": 16.26, "a": 10.238}}, {"method": "HSE06+D3", "program": "our DFT code", "values": {"volume": 15.42, "a": 10.058}, "vCPU_hours": 6.3, "longest_run": "Our DFT code, HSE06+D3 relaxation (33 atoms, 3×3×3 k-mesh, 7 steps): 11 min on 16 vCPUs (AMD EPYC)"}, {"method": "HSEsol", "program": "our DFT code", "values": {"volume": 15.61, "a": 10.099}, "vCPU_hours": 5.0, "longest_run": "Our DFT code, HSEsol relaxation (33 atoms, 3×3×3 k-mesh, 7 steps): 15 min on 16 vCPUs (AMD EPYC)"}, {"method": "PBE0", "program": "our DFT code", "values": {"volume": 16.25, "a": 10.235}, "vCPU_hours": 3.6, "longest_run": "Our DFT code, PBE0 relaxation (33 atoms, 3×3×3 k-mesh, 6 steps): 6.3 min on 16 vCPUs (Intel Xeon)"}, {"method": "r²SCAN0", "program": "our DFT code", "values": {"volume": 15.91, "a": 10.165}, "vCPU_hours": 3.3, "longest_run": "Our DFT code, r²SCAN0 single point with band energies (33 atoms, 3×3×3 k-mesh, bands at 2 k-points): 6.0 min on 16 vCPUs (Intel Xeon)"}, {"method": "r²SCANh", "program": "our DFT code", "values": {"volume": 16.06, "a": 10.195}, "vCPU_hours": 2.9, "longest_run": "Our DFT code, r²SCANh single point with band energies (33 atoms, 3×3×3 k-mesh, bands at 2 k-points): 4.8 min on 16 vCPUs (Intel Xeon)"}]}, "without_a_value": [{"methods": ["r²SCAN-L in VASP"], "why": "Our set-up doesn't run it."}, {"methods": ["OFR2 in VASP"], "why": "Our set-up doesn't run it."}]}